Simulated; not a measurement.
{"what": "The least recoil energy that knocks O off a surface, as in sputtering and in the ion step of plasma atomic layer etching", "surface": "bare monoclinic ZrO₂(-111)", "kick": "It's given to the O atom, 50° from the outward normal, towards one azimuth that was drawn at random from those with no atom straight ahead.", "series": "Other records change the material, its ending, the modifier, its coverage, the kicked atoms or the angle.", "method": "Born–Oppenheimer molecular dynamics in plane-wave PAW DFT, with r²SCAN in VASP, a cutoff of 400 eV and no dipole correction. It has Γ alone, Gaussian smearing of 0.08 eV, whose free energy it follows, and the PAW files O and Zr_sv.", "search": "The kicked atoms are given one common velocity, and the rest start still, at 0 K. Velocity Verlet moves them on VASP's forces, with no thermostat and a time step that keeps each move under about 0.1 Å. As bonds stretch, the electrons are solved again from spin-polarised starts, and a lower state is taken. A trial near the threshold then goes back to about where that state became the lower. The energy that it still gains is added to the outward motion of the kicked atoms and their ligands. A trial ends once the leading atom has turned back, or has come clear, with whatever it carries, by 2.5 Å more than the covalent radii's sum and at least 4 Å, or by 0.8 Å less once it's over the whole slab and pulled by under 0.2 eV/Å. One that does neither in 1.6 ps or 700 steps, or that nears the slab's next image, counts as not leaving. One that is clear counts as leaving if it has energy to spare. That is its kinetic energy along the normal, less the binding that remains and the numerical drift of the total energy, of which a hot molecule, or one with atoms that weren't kicked, is charged only its rise's share. The binding comes from the slab and the fragment calculated apart, each neutral and as it stands. Kicks are tried until one that takes it off and one that doesn't lie within 6%. That assumes that a stronger kick never does less, which can fail where the atom runs into others or can take them with it. Where that seemed likely, a weaker kick was tried too.", "limits": "This is one site and one direction, and counts only the first flight. What leaves is taken to be neutral, and the electrons stay in their lowest state that was found. Their total spin is free to change, which a real flight may be too quick for, and would then cost more. There are no vibrations, which would spread the threshold, and no spin–orbit coupling, which would lower it for a heavy open-shell atom. It isn't the ion energy at which sputtering begins, since an ion passes on only part of its energy, and that has to be turned outwards.", "check_against_measurements": "Three thresholds in r²SCAN were checked against electron-beam damage. A threshold's largest part is the energy to free an atom, which was checked by 24 elements' cohesive energies, without zero-point or spin–orbit terms. In r²SCAN those are a mean of 0.36 eV (6%) off, and the differences between elements 0.51 eV (25%), of which 94% have the right sign. The three thresholds meet the marks that were set beforehand, and those differences miss theirs, of 20%. Neither check has a surface of this sort, so it's unchecked.", "slab": "Zr₃₆O₇₂, over 133 Å². The slab was cut from the bulk crystal, with 3 trilayers, of which the lowest is held. Its back is bare and relaxed. Its lattice is r²SCAN+rVV10's, from our DFT code. Its free atoms were relaxed in r²SCAN in VASP, to a largest force of 0.04 eV/Å.", "threshold_in_r²SCAN": {"eV": 16.4, "between_eV": [15.91, 16.78], "found": "where the spare energy vanishes, by interpolation", "the_O_leaves_just_above_it_as": "O", "ratio_to_the_frozen_removal_energy": 1.74, "note": "After a kick of 15.91 eV, O comes clear, but too slowly along the normal to get away. It then still has 4.8 eV of sideways motion, and wasn't followed further, so it might bounce off, and a kick under this threshold remove it in the end."}, "the_kicked_atoms": {"about": "In r²SCAN, before the kick. Bonds are judged by distance, up to 1.25 times the covalent radii's sum, but none is counted between a compound's cations, and only one for an H on a non-metal. Bader's charges scatter by about 0.1 e between like atoms.", "kicked_mass_Da": 16.0, "depth_of_the_O_under_the_highest_atom_Å": 0.0, "bonds_to_the_rest_Å": {"O–Zr": [1.98, 1.98]}, "Bader_charges_e": {"the_kicked_O": -1.2, "mean_of_the_atoms_that_hold_it": {"Zr": 2.62}}, "the_slab's_gap_on_these_k_points_eV": 4.16}, "frozen_removal_energy": {"about": "The energy to take the kicked atoms far away with every atom frozen, theirs and the slab's, as single points on the r²SCAN structure. The slab and the free atoms are each neutral, and each the lowest that a few starting spins led to. The other methods start from r²SCAN's electronic states, and only rVV10 has long-range dispersion. Nothing relaxes, so it's more than a desorption energy.", "eV": {"r²SCAN": 9.42, "r²SCAN+rVV10": 9.51, "PBEsol": 9.85, "RPBE": 8.94, "HSE06": 9.18}, "the_methods": "agree that it costs energy", "spread_eV": 0.91, "spread_%_of_r²SCAN's": 9.6, "moments_in_r²SCAN_μB": {"free O": 2, "the slab that is left": 0.0}}, "trials_in_r²SCAN": [{"kick_eV": 15.91, "outcome": "O comes clear, but would fall back", "after_fs": 60, "steps_calculated": 69, "highest_rise_Å": 2.98, "kinetic_energy_along_the_normal_eV": 0.64, "binding_that_remains_eV": 0.75, "spare_eV": -0.18, "gained_by_changes_of_spin_state_eV": 0.02, "drift_of_the_total_energy_%_of_the_kick": 0.4}, {"kick_eV": 16.78, "outcome": "O leaves", "after_fs": 58, "steps_calculated": 70, "highest_rise_Å": 3.13, "kinetic_energy_along_the_normal_eV": 0.95, "binding_that_remains_eV": 0.72, "spare_eV": 0.17, "gained_by_changes_of_spin_state_eV": 0.03, "drift_of_the_total_energy_%_of_the_kick": 0.4}, {"kick_eV": 18.59, "outcome": "O leaves", "after_fs": 54, "steps_calculated": 72, "highest_rise_Å": 3.38, "kinetic_energy_along_the_normal_eV": 1.65, "binding_that_remains_eV": 0.68, "spare_eV": 0.91, "gained_by_changes_of_spin_state_eV": 0.04, "drift_of_the_total_energy_%_of_the_kick": 0.3}, {"kick_eV": 20.99, "outcome": "O leaves", "after_fs": 45, "steps_calculated": 68, "highest_rise_Å": 3.31, "kinetic_energy_along_the_normal_eV": 2.7, "binding_that_remains_eV": 0.76, "spare_eV": 1.89, "gained_by_changes_of_spin_state_eV": 0.01, "drift_of_the_total_energy_%_of_the_kick": 0.3}], "the_slowest_flight_that_left": {"about": "In r²SCAN, after the kick of 16.78 eV. The rise, the kinetic energy and the pull are along the normal, for the centre of mass of the kicked atoms with any ligands that hung on them, less any that have broken away. Their moment is that within the PAW spheres, which hold only part of it.", "columns": ["fs", "rise_Å", "kinetic_energy_eV", "the_cell's_potential_energy_eV", "pull_back_eV_per_Å", "moment_μB"], "rows": [[5.82, 0.52, 6.33, 1.92, 1.35, 0.0], [12.09, 1.04, 4.87, 3.89, 4.44, 0.0], [18.98, 1.51, 3.09, 5.85, 3.08, 0.77], [28.28, 2.01, 1.84, 7.57, 1.89, 0.92], [40.44, 2.52, 1.21, 8.7, 0.73, 1.08], [54.45, 3.02, 0.98, 9.71, 0.26, 1.18]], "hardest_pull_eV_per_Å": 4.88, "at_a_rise_of_Å": 1.15, "as_O_comes_clear": {"angle_from_the_normal_deg": 67, "kinetic_energy_of_its_sideways_motion_eV": 5.42, "kinetic_energy_of_the_slab_eV": 0.76, "largest_move_of_an_atom_of_the_slab_Å": 0.36}}, "least_energy_of_a_particle_that_could_give_the_kick": {"about": "By the kinematics of one elastic head-on collision, from the r²SCAN threshold. They hold only for one direct hit from behind the atom, as by an electron that has crossed a thin foil, and aren't thresholds for a plasma's ions.", "an_ion_eV": {"He": 25.6, "Ne": 16.6, "Ar": 20.0, "Kr": 30.4, "Xe": 42.2}, "an_electron_keV": 108.0}, "tests_of_the_method": {"The frozen removal energy in r²SCAN on a shifted 2×2 mesh": {"eV": 9.44, "difference_eV": 0.02, "difference_%": 0.2}}, "structure": {"about": "In Å, with atoms counted from 0.", "cell": [[11.97, 0.0, 0.0], [-4.981, 11.115, 0.0], [0.0, 0.0, 22.8]], "symbols": ["O", "O", "O", "O", "O", "O", "O", "O", "O", "Zr", "Zr", "Zr", "O", "O", "O", "Zr", "Zr", "Zr", "Zr", "Zr", "Zr", "O", "O", "O", "Zr", "Zr", "Zr", "O", "O", "O", "O", "O", "O", "O", "O", "O", "O", "O", "O", "O", "O", "O", "O", "O", "O", "Zr", "Zr", "Zr", "O", "O", "O", "Zr", "Zr", "Zr", "Zr", "Zr", "Zr", "O", "O", "O", "Zr", "Zr", "Zr", "O", "O", "O", "O", "O", "O", "O", "O", "O", "O", "O", "O", "O", "O", "O", "O", "O", "O", "Zr", "Zr", "Zr", "O", "O", "O", "Zr", "Zr", "Zr", "Zr", "Zr", "Zr", "O", "O", "O", "Zr", "Zr", "Zr", "O", "O", "O", "O", "O", "O", "O", "O", "O"], "positions": [[-3.298, 10.642, 2.0], [2.352, 6.937, 2.0], [8.003, 3.232, 2.0], [5.032, 4.147, 2.446], [10.682, 0.442, 2.446], [-0.619, 7.852, 2.446], [4.436, 0.532, 2.537], [5.106, 7.942, 2.537], [-1.214, 4.237, 2.537], [-1.773, 9.757, 2.899], [3.877, 6.052, 2.899], [9.528, 2.347, 2.899], [2.582, 4.364, 2.926], [8.232, 0.659, 2.926], [-3.069, 8.069, 2.926], [3.832, 2.599, 3.155], [4.501, 10.009, 3.155], [-1.819, 6.304, 3.155], [0.657, 3.833, 3.431], [6.307, 0.128, 3.431], [6.976, 7.538, 3.431], [1.8, 2.027, 3.142], [2.47, 9.437, 3.142], [8.12, 5.732, 3.142], [0.589, 0.353, 3.428], [1.258, 7.762, 3.428], [6.909, 4.058, 3.428], [5.876, 2.143, 3.948], [6.546, 9.553, 3.948], [0.226, 5.848, 3.948], [0.108, 9.667, 4.149], [5.758, 5.962, 4.149], [-0.562, 2.257, 4.149], [-2.708, 10.508, 4.498], [2.943, 6.803, 4.498], [8.593, 3.098, 4.498], [3.775, 2.959, 5.147], [4.445, 10.37, 5.147], [-1.875, 6.665, 5.147], [1.046, 3.921, 5.519], [6.696, 0.216, 5.519], [7.365, 7.626, 5.519], [0.245, 0.305, 5.739], [0.914, 7.715, 5.738], [6.565, 4.01, 5.739], [5.542, 2.072, 6.056], [6.211, 9.482, 6.056], [-0.109, 5.777, 6.056], [4.25, 0.471, 6.196], [4.919, 7.881, 6.196], [-1.4, 4.176, 6.195], [0.392, 9.703, 6.3], [6.042, 5.998, 6.3], [-0.278, 2.293, 6.3], [-2.683, 11.019, 6.526], [2.968, 7.314, 6.526], [8.618, 3.609, 6.526], [-1.561, 9.134, 6.622], [4.09, 5.429, 6.622], [9.74, 1.724, 6.622], [2.799, 3.829, 6.773], [8.449, 0.124, 6.773], [-2.851, 7.534, 6.773], [1.774, 1.891, 7.09], [2.443, 9.301, 7.09], [8.094, 5.596, 7.09], [1.645, 5.686, 7.312], [7.296, 1.981, 7.312], [-4.005, 9.391, 7.312], [4.569, 2.941, 7.686], [5.238, 10.35, 7.686], [-1.082, 6.645, 7.686], [0.411, 10.213, 8.331], [6.062, 6.508, 8.331], [-0.258, 2.804, 8.331], [-2.399, 11.054, 8.678], [3.251, 7.348, 8.678], [8.902, 3.643, 8.678], [2.466, 3.757, 8.879], [8.116, 0.052, 8.879], [-3.184, 7.462, 8.879], [1.431, 1.842, 9.405], [2.101, 9.252, 9.405], [7.751, 5.547, 9.405], [0.22, 0.168, 9.693], [0.89, 7.577, 9.692], [6.54, 3.873, 9.693], [2.035, 5.772, 9.399], [7.685, 2.067, 9.399], [-3.615, 9.477, 9.399], [4.51, 3.298, 9.677], [5.18, 10.708, 9.677], [-1.14, 7.003, 9.677], [5.76, 1.538, 9.92], [6.43, 8.948, 9.92], [0.11, 5.243, 9.921], [-0.519, 10.962, 9.937], [5.131, 7.257, 9.936], [-1.189, 3.552, 9.937], [-1.751, 9.074, 10.303], [3.9, 5.368, 10.303], [9.55, 1.664, 10.303], [3.308, 1.752, 10.39], [3.977, 9.162, 10.39], [-2.342, 5.457, 10.39], [0.337, 2.665, 10.835], [1.007, 10.075, 10.835], [6.656, 6.37, 10.835]], "held_atoms": [0, 1, 2, 3, 4, 5, 6, 7, 8, 9, 10, 11, 12, 13, 14, 15, 16, 17, 18, 19, 20, 21, 22, 23, 24, 25, 26, 27, 28, 29, 30, 31, 32, 33, 34, 35], "kicked_atoms": [105], "direction_of_the_kick": [-0.496, 0.584, 0.643], "moves_of_over_0.2_Å_by_the_end_of_the_trial_at_16.78_eV": {"O 74": [-0.07, -0.02, 0.31], "Zr 81": [0.11, -0.09, -0.15], "O 84": [0.01, 0.05, 0.28], "Zr 98": [-0.15, 0.17, 0.28], "O 105": [-3.75, 3.56, 3.13]}}, "run_times": ["r²SCAN relaxation in VASP (108 atoms): 851 s on 32 vCPUs (AMD EPYC).", "single point in VASP (r²SCAN), 8 runs (107 to 108 atoms): 252 to 2,748 s each on 32 vCPUs (AMD EPYC, Intel Xeon).", "single points of a free atom or molecule in VASP, in several spin states (r²SCAN) (1 atoms): 37 s on 16 vCPUs (AMD EPYC).", "a leg of a r²SCAN trajectory in VASP, 16 runs (108 atoms): 1,483 to 6,189 s each on 32 vCPUs (AMD EPYC, Intel Xeon).", "single points in VASP (r²SCAN, r²SCAN+rVV10, PBEsol, RPBE), 2 runs (107 to 108 atoms): 329 to 757 s each on 32 vCPUs (AMD EPYC).", "single points of a free atom or molecule in VASP, in several spin states (r²SCAN, r²SCAN+rVV10, PBEsol, RPBE) (1 atoms): 45 s on 16 vCPUs (AMD EPYC).", "r²SCAN single point in VASP, with Bader's charges by critic2 (108 atoms): 126 s on 32 vCPUs (AMD EPYC).", "single points in VASP (r²SCAN, HSE06), 2 runs (107 to 108 atoms): 943 to 2,201 s each on 32 vCPUs (AMD EPYC).", "single points of a free atom or molecule in VASP, in several spin states (r²SCAN, HSE06) (1 atoms): 55 s on 16 vCPUs (AMD EPYC)."]}